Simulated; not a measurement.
{"material": "amorphous Al₃₃Ge₂₈Si₂₆La₁₃ oxide", "family": "silicate glasses and oxynitrides", "design": {"base": "Al", "second": "La", "second_percent": 13, "third": "Si", "third_percent": 26, "fourth": "Ge", "fourth_percent": 28, "nitrogen": 0}, "nominal_atomic_percent": {"Al": 11.91, "Ge": 10.11, "La": 4.69, "O": 63.9, "Si": 9.39}, "method": "One cell of this glass, which learned potentials quenched from the melt and DFT then relaxed. One cell's values scatter about the glass's. Springs kept the hot anions from pairing. So fast a quench leaves more disorder than a real glass has, and the composition may really crystallise or unmix. VASP then calculated the cells in r²SCAN+rVV10 at one k-point, without spin. A cell counts as relaxed if no force is over 0.15 eV/Å. A learned potential proposes how the ions follow a strain or a field, and directions in which it slides are pinned. That can leave one cell's modulus a fifth too high. The moduli are Voigt's averages, an upper bound. Neighbours are counted within 1.32 times the cation's usual distance to its three nearest anions, and their means are over the cations. The mean bond length averages each kind of bond's median. The formation energy is from the elements' crystals and molecules, whose runs had their own cutoff and k-meshes, with no correction. The electrons' responses are plain r²SCAN's. The spectrum is of independent electrons on a finer mesh, with the empty bands raised by HSE06's shift. Tauc's line is fitted where α is 30,000 to 200,000 per cm, and no gap is given where it ends well below the cells' lowest transitions. The index is at 633 nm, from ε∞ in a finite field, with that spectrum's dispersion.", "check_against_measurements": {"summary": "Against measurements on dense films and bulk glasses of oxides and oxynitrides, this method's mean error, and its root-mean-square error in a change, were: density 1% low and 5% (45 cases); Young's modulus 18% low and 21% (29 cases); index 1% high and 3% (34 cases); dielectric constant κ 3% low and 37% (76 cases); Tauc gap 13% low and 23% (31 cases, and 1 with no value). Over amorphous materials of all sorts, they were 1% high and 2% for 50 bond lengths, and 1% high and 13% for 53 coordination numbers. No formation energy or thermal conductivity was compared.", "properties": {"density": {"bar": "met", "least_change_taken_as_resolved": "12%"}, "Young's modulus": {"bar": "missed, with an error in a change of 21% (23% among films), against a bar of 11% and 64% for predicting no change", "least_change_taken_as_resolved": "26%"}, "refractive index": {"bar": "missed, with an error in a change of 4.1% among films, against a bar of 3.5% and 19% for predicting no change", "least_change_taken_as_resolved": "7%"}, "dielectric constant κ": {"bar": "missed, with an error in a change of 37% (45% among films), against a bar of 15% and 90% for predicting no change", "least_change_taken_as_resolved": "45%"}, "Tauc gap": {"bar": "missed, with an error in a change of 23%, against a bar of 9% and 39% for predicting no change", "least_change_taken_as_resolved": "26%"}, "mean bond length": {"bar": "missed, with an error in a change of 2.7% among films, against a bar of 2% and 22% for predicting no change", "least_change_taken_as_resolved": "4%"}, "mean coordination number": {"bar": "missed, with an error in a change of 13% (15% among films), against a bar of 10% and 69% for predicting no change", "least_change_taken_as_resolved": "17%"}}}, "atoms_in_the_cell": {"Al": 12, "Ge": 10, "La": 4, "O": 64, "Si": 10}, "density_g_per_cm3": 3.637, "youngs_modulus_gpa": 87.485, "mean_coordination": 4.639, "mean_bond_length_angstrom": 1.877, "formation_energy_ev_per_atom": -2.742, "bulk_modulus_gpa": 70.391, "shear_modulus_gpa": 33.834, "failures": [], "structure_from_the_learned_potential": {"cubic_cell_side_angstrom": 11.004, "positions_angstrom": {"Al": [[4.238, 5.523, 10.782], [9.734, 6.374, 8.961], [7.282, 1.319, 10.113], [3.803, 3.26, 1.725], [4.978, 0.747, 0.59], [8.908, 3.794, 3.581], [6.749, 9.822, 0.849], [8.098, 10.373, 3.495], [6.941, 7.015, 0.268], [1.112, 5.549, 7.634], [0.366, 9.914, 4.186], [9.727, 0.002, 9.867]], "Ge": [[8.971, 5.823, 6.047], [4.935, 6.127, 2.662], [2.602, 7.98, 3.386], [9.897, 5.55, 1.275], [7.971, 9.003, 8.991], [4.727, 1.693, 8.352], [10.359, 10.641, 6.734], [2.429, 3.431, 9.705], [3.236, 9.599, 0.591], [8.994, 3.443, 10.274]], "La": [[10.111, 8.906, 1.308], [5.205, 10.119, 5.492], [6.402, 4.684, 8.538], [0.906, 1.605, 1.305]], "O": [[6.983, 8.647, 10.553], [7.237, 3.173, 10.278], [7.616, 9.965, 5.134], [5.237, 2.52, 4.202], [9.163, 9.44, 7.126], [9.089, 4.318, 5.262], [1.578, 8.669, 0.293], [1.033, 1.925, 7.132], [4.576, 4.828, 1.468], [4.608, 0.02, 7.769], [1.756, 4.488, 6.456], [9.189, 1.735, 10.075], [2.018, 6.971, 7.209], [9.544, 5.285, 2.903], [3.04, 2.119, 8.577], [10.306, 5.938, 7.274], [6.341, 7.941, 5.309], [9.511, 9.221, 9.965], [5.655, 5.625, 4.167], [9.018, 4.726, 9.121], [2.886, 2.577, 3.025], [7.812, 9.334, 2.098], [7.921, 10.904, 9.174], [3.779, 9.249, 9.888], [8.254, 7.211, 8.753], [9.795, 9.975, 3.457], [3.215, 6.384, 3.014], [7.121, 5.655, 6.423], [0.304, 6.895, 9.581], [9.885, 0.927, 5.595], [10.082, 3.922, 0.571], [10.619, 10.987, 0.446], [3.3, 8.189, 5.019], [4.079, 4.26, 9.582], [0.945, 8.463, 3.377], [7.359, 3.35, 2.895], [8.674, 6.555, 0.492], [2.773, 6.418, 10.823], [5.382, 1.328, 9.943], [10.762, 0.268, 8.375], [0.78, 0.566, 3.644], [5.207, 2.13, 1.71], [0.657, 2.869, 4.827], [9.813, 2.287, 3.248], [5.836, 2.678, 7.552], [4.576, 6.378, 6.513], [0.639, 9.855, 5.898], [5.825, 6.088, 10.308], [6.88, 8.919, 7.499], [6.938, 0.702, 3.373], [3.831, 8.81, 7.313], [6.951, 0.541, 0.632], [3.819, 0.303, 4.257], [5.04, 10.028, 0.92], [2.576, 3.248, 0.48], [1.294, 4.568, 9.094], [3.137, 2.402, 5.688], [8.84, 7.485, 5.549], [3.043, 0.392, 0.63], [2.14, 10.704, 8.453], [1.068, 1.964, 9.86], [3.411, 9.004, 2.276], [0.358, 6.544, 1.111], [5.988, 7.143, 1.769]], "Si": [[10.753, 1.624, 4.38], [3.541, 9.921, 8.463], [7.88, 8.716, 6.164], [5.925, 6.414, 5.562], [1.671, 2.974, 6.067], [3.329, 7.471, 6.521], [1.312, 1.107, 8.496], [1.328, 7.088, 10.842], [6.325, 2.149, 3.042], [3.719, 1.9, 4.27]]}}, "structure_relaxed_by_dft": {"cubic_cell_side_angstrom": 10.994, "positions_angstrom": {"Al": [[4.23, 5.521, 10.772], [9.737, 6.377, 8.936], [7.264, 1.324, 10.088], [3.795, 3.259, 1.723], [4.97, 0.749, 0.592], [8.908, 3.784, 3.572], [6.74, 9.817, 0.84], [8.093, 10.371, 3.487], [6.936, 7.012, 0.276], [1.111, 5.536, 7.621], [0.372, 9.901, 4.191], [9.712, 0.009, 9.868]], "Ge": [[8.973, 5.818, 6.026], [4.932, 6.117, 2.66], [2.584, 7.94, 3.384], [9.899, 5.549, 1.281], [7.952, 8.996, 8.977], [4.71, 1.703, 8.342], [10.354, 10.624, 6.737], [2.407, 3.434, 9.698], [3.24, 9.593, 0.596], [8.986, 3.445, 10.257]], "La": [[10.101, 8.902, 1.314], [5.191, 10.097, 5.486], [6.387, 4.702, 8.524], [0.896, 1.62, 1.317]], "O": [[6.957, 8.638, 10.538], [7.224, 3.178, 10.26], [7.595, 9.955, 5.116], [5.246, 2.528, 4.199], [9.141, 9.431, 7.113], [9.077, 4.301, 5.255], [1.577, 8.686, 0.285], [1.029, 1.899, 7.12], [4.575, 4.82, 1.46], [4.598, 0.025, 7.754], [1.79, 4.468, 6.471], [9.17, 1.737, 10.048], [2.018, 6.961, 7.22], [9.576, 5.27, 2.918], [3.018, 2.115, 8.569], [10.311, 5.93, 7.254], [6.342, 7.922, 5.288], [9.486, 9.224, 9.974], [5.641, 5.601, 4.171], [9.02, 4.736, 9.113], [2.887, 2.589, 3.033], [7.81, 9.332, 2.086], [7.903, 10.899, 9.152], [3.798, 9.242, 9.881], [8.252, 7.206, 8.739], [9.789, 9.974, 3.462], [3.201, 6.345, 3.009], [7.127, 5.656, 6.418], [0.295, 6.916, 9.575], [9.876, 0.925, 5.598], [10.075, 3.916, 0.574], [10.595, 0.001, 0.463], [3.302, 8.154, 5.014], [4.06, 4.261, 9.569], [0.928, 8.44, 3.383], [7.362, 3.368, 2.869], [8.661, 6.551, 0.515], [2.779, 6.435, 10.812], [5.364, 1.338, 9.935], [10.754, 0.255, 8.381], [0.792, 0.561, 3.656], [5.201, 2.133, 1.71], [0.661, 2.87, 4.829], [9.816, 2.279, 3.239], [5.829, 2.691, 7.548], [4.586, 6.367, 6.529], [0.652, 9.839, 5.904], [5.818, 6.082, 10.307], [6.859, 8.899, 7.478], [6.956, 0.72, 3.353], [3.833, 8.8, 7.305], [6.94, 0.545, 0.616], [3.841, 0.299, 4.231], [5.035, 10.021, 0.949], [2.565, 3.26, 0.486], [1.267, 4.578, 9.096], [3.144, 2.37, 5.691], [8.844, 7.484, 5.524], [3.044, 0.402, 0.633], [2.136, 10.68, 8.464], [1.054, 1.97, 9.854], [3.392, 8.971, 2.278], [0.369, 6.546, 1.11], [5.985, 7.148, 1.779]], "Si": [[10.748, 1.622, 4.385], [3.546, 9.91, 8.455], [7.865, 8.701, 6.144], [5.923, 6.397, 5.558], [1.682, 2.957, 6.069], [3.329, 7.454, 6.525], [1.311, 1.097, 8.495], [1.329, 7.103, 10.826], [6.329, 2.162, 3.029], [3.729, 1.898, 4.264]]}}, "run_times": ["melt and quench on the learned potential PET-MAD-S 1.6 (with VASP's single points, to correct its pressure), 6 runs (97 to 102 atoms): 11,774 to 17,745 s each on 4 vCPUs (AMD EPYC).", "r²SCAN+rVV10 relaxation in VASP, 6 runs (97 to 102 atoms): 409 to 2,652 s each on 16 vCPUs (AMD EPYC, Intel Xeon).", "r²SCAN response to a field in VASP, 4 runs (97 to 102 atoms): 1,169 to 3,343 s each on 16 vCPUs (AMD EPYC, Intel Xeon).", "r²SCAN+rVV10 force constants in VASP, 4 runs (97 to 102 atoms): 1,196 to 1,585 s each on 16 vCPUs (AMD EPYC, Intel Xeon).", "r²SCAN+rVV10 elastic constants in VASP, 6 runs (97 to 102 atoms): 1,831 to 3,037 s each on 16 vCPUs (AMD EPYC, Intel Xeon).", "HSE06 levels in VASP, 4 runs (97 to 102 atoms): 241 to 346 s each on 16 vCPUs (AMD EPYC, Intel Xeon).", "r²SCAN optical spectrum in VASP, 4 runs (97 to 102 atoms): 673 to 1,099 s each on 16 vCPUs (AMD EPYC)."]}